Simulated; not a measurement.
{"formula": "Sc2SeS2", "space_group": "Immm", "property": "point defect", "of": {"defect": "F on S's site"}, "method": {"name": "HSE06 supercell at one k-point, with the atoms held where r²SCAN left them after a search in PBEsol, and corrected for its size", "program": "VASP 6.6.1, with our DFT code for the band gap and the permittivities, and pydefect 0.10.1 for the correction", "known_error": "Twenty donors' levels were 0.13 eV from measured ones on average, but the eight deeper than 0.1 eV were 0.3 off and the worst 1.2."}, "notes": ["Charges from +1 to −1 were calculated, in a supercell of 50 atoms whose images lie 10.9 Å apart. There, at one mean-value k-point, away from Γ, VASP relaxed eleven defect structures with PBEsol, and then, with r²SCAN, the best at each charge that the defect held. A relaxation stops, often at its first step in the second functional, once it is predicted to gain under 4 meV more in the first or 8 meV in the second, and that gain is counted. One that runs out of steps may have up to 50 meV left. The size correction (after Kumagai and Oba) uses a static permittivity of 15 to 22 by axis.", "Only the nearest neighbours are listed, so longer bonds may be left out.", "A shallow level's depth isn't the hybrid's own, since the model takes its mass and permittivity from the study in r²SCAN.", "The remaining notes are on the crystal's structure and ground state.", "The gap in r²SCAN is typically 20 to 30% too narrow, by our tests."], "caution": "Some of these results are doubtful; see the notes after them.", "values": {"host_band_gap_eV": 2.13, "stable_charges": [1, 0], "transition_levels": [{"charges": "+1/0", "above_valence_band_eV": 2.11, "below_conduction_band_eV": 0.02, "kind": "shallow donor"}]}, "structure": {"cell": {"a": 3.765, "b": 5.112, "c": 11.86}, "sites": [["Sc", "4i", 0, 0, 0.1631], ["Se", "2b", 0, 0.5, 0.5], ["S", "4j", 0.5, 0, 0.3098]], "relaxed_in": "r²SCAN", "starting_structure": "a calculated one, made by putting other elements into a structure from the Materials Project or the Crystallography Open Database and relaxing it with the learned potential PET-OMat"}, "ground_state": {"method": "r²SCAN", "program": "our DFT code", "energy_above_hull_meV_per_atom": 13, "magnetic_order": "none"}, "notes_on_the_results": {"notes": ["VASP then ran HSE06 on two of the defect's structures and on the perfect cell, with the atoms held. Those are the states that were stable in r²SCAN or might become so, and the hybrid hasn't tested any other charge. The valence-band top is the perfect cell's highest level, moved by r²SCAN's step from its k-point to the true top, and the gap of 2.1 eV is HSE06's by our DFT code.", "As the Fermi level rises through the gap, the defect's charge goes from +1 to 0. (+1/0) is shallow: no deeper state of its electron was found, and a hydrogen-like model with a calculated band mass of 0.5 free-electron masses binds it by roughly 0.021 eV. No negative state was found to be stable in the gap.", "Counting from the valence-band top, the study from r²SCAN's energies, in the same gap, has (+1/0) shallow, about 0.021 eV from the conduction-band bottom by a hydrogen-like model.", "At a charge of +1, it has 3 Sc at 2.26 to 2.33 Å, where S had 4 Sc at 2.57 Å (of which 1 Sc is now 3.35 Å away), and lies 0.6 Å off the site.", "In HSE06 some of the charge is in a band at a charge of 0, so that state is left out.", "At a charge of −1 the extra electrons spread widely from each of the search's usual starting structures that settled in PBEsol, whose conduction band lies too low. So four distorted starting structures were relaxed again at a k-point where that band lies 0.20 eV higher. None gave a settled structure with those electrons localised in the gap. A DX centre isn't ruled out.", "These further numbers aren't settled. A state at a charge of 0 isn't counted, since some of the charge is in a band. If it is counted, then by HSE06's own states, at +1 and 0, (+1/0) lies 0.23 eV inside the conduction band. The energy of so spread an electron depends on the cell. At its one k-point, the perfect crystal's lowest empty level lies 0.46 eV above the conduction-band bottom, and the electron gains up to 0.11 eV by exchange with itself."]}, "run_times": {"this_property": ["Our DFT code, r²SCAN single point (5 atoms, 72 k-points): 5 s on 4 vCPUs (AMD EPYC).", "Our DFT code, HSE06 single point with band energies (5 atoms, 72 k-points, bands at 3 k-points): 80 s on 16 vCPUs (AMD EPYC).", "Our DFT code, r²SCAN single point with band energies (5 atoms, 243 k-points, bands at 4 k-points): 9 s on 4 vCPUs (AMD EPYC).", "Our DFT code, r²SCAN DFPT Γ-point phonons, permittivity and Born charges with their ground state (5 atoms, 144 k-points, further k-points of its own for the field's response): 17 s on 16 vCPUs (AMD EPYC).", "pydefect, finite-size charge corrections, 11 runs: 2 to 4 s each on 4 vCPUs, summing to 33 s.", "Its runs, timed or not, include those on the perfect crystal, and the semilocal search for the defect's structures."]}}